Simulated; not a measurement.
{"material": "amorphous Hf₀.₈Si₀.₂O₂ on GaN", "family": "amorphous insulators on GaN and silicon carbide", "design": {"channel": "GaN", "host": "Hf", "guest": "Si", "share": 0.2, "nitrogen": 0}, "what": "one cell of amorphous Hf₀.₈Si₀.₂O₂", "formula": "Hf28O70Si7", "method": "Quenched from the melt with the learned potential PET-MAD, which also gave the vibrations, and relaxed with its cell in r²SCAN (our DFT code). The gap with vibrations is from one snapshot, so its difference from the gap at rest is noisy. A gap is at Γ. It passes over one filled level for every 20 anions, and up to as many empty ones that are spread over fewer than ten atoms. The optical permittivity is from r²SCAN in VASP.", "check_against_measurements": {"summary": "Barriers for holes were compared with 18 photoemission values from three groups, mostly of simple oxides on GaN. A change of insulator within one group's values was 0.63 eV off, against 1.03 eV for predicting no change, but among the metal oxides alone it was hardly better than predicting no change. Barriers for electrons failed the same check (1.6 eV off, no better than no change), and oxynitrides, the interface's own dipole and the other properties are unchecked.", "properties": {"barrier for holes": {"bar": "missed, with an error in a change of 0.63 eV, where 0.5 was allowed and predicting no change gives 1.03", "least_change_taken_as_resolved": "0.65 eV"}}, "failed": {"barrier for electrons": "an error in a change of 1.63 eV, against a bar of 0.50 and 1.60 for predicting no change"}}, "caveats": ["The hybrid's gaps of these glasses can miss those of real films by about 2 eV either way. Silica's is 9.9 eV against a measured 8.9 (Afanas'ev and Stesmans, 2000), and MgO's barriers on GaN are 2.3 eV for holes and 0.1 for electrons, against a measured 1.2 and 2.8 (Supardan and colleagues, 2019)."], "caution": "Some of these results are doubtful; see the notes after them.", "quench_ps": 13.8, "partly_crystallised": false, "density_g_cm3": 7.888, "optical_permittivity_zz": 3.809, "gap_ev": {"r2scan": 4.532, "hse06": 5.609, "dielectric_dependent_pbe0": 6.488, "dielectric_dependent_pbe0_with_vibrations": 6.278}, "cations": {"Hf": {"anions_around": 6.536, "median_bond_angstrom": 2.117}, "Si": {"anions_around": 4.143, "median_bond_angstrom": 1.632}}, "largest_force_left_ev_angstrom": 0.047, "structure_from_learned_potential": {"lattice_angstrom": [[11.072, 0.0, 0.0], [0.0, 11.072, 0.0], [0.0, 0.0, 11.072]], "sites_fractional": [["O", 0.5026, 0.9572, 0.4632], ["Hf", 0.0994, 0.0844, 0.4327], ["Hf", 0.2607, 0.2903, 0.2811], ["O", 0.337, 0.6621, 0.3845], ["Hf", 0.5299, 0.3135, 0.4467], ["Hf", 0.5793, 0.8365, 0.583], ["O", 0.5855, 0.2743, 0.0799], ["O", 0.116, 0.3112, 0.6718], ["O", 0.7674, 0.1336, 0.9866], ["O", 0.1066, 0.0506, 0.6207], ["O", 0.1428, 0.2701, 0.439], ["O", 0.314, 0.0333, 0.7262], ["O", 0.7825, 0.8131, 0.0653], ["Si", 0.9627, 0.3204, 0.1285], ["O", 0.4949, 0.2465, 0.6205], ["Si", 0.108, 0.7002, 0.7456], ["Hf", 0.9987, 0.6438, 0.5147], ["Hf", 0.1753, 0.1737, 0.7668], ["Hf", 0.1662, 0.0796, 0.0925], ["Hf", 0.2427, 0.8941, 0.6288], ["O", 0.5566, 0.6728, 0.4924], ["O", 0.1087, 0.9004, 0.1414], ["O", 0.956, 0.8455, 0.5557], ["O", 0.7135, 0.833, 0.4661], ["O", 0.1883, 0.7085, 0.6172], ["Hf", 0.4709, 0.4058, 0.7096], ["Hf", 0.3884, 0.6265, 0.5481], ["O", 0.635, 0.6511, 0.9738], ["O", 0.5285, 0.0299, 0.1892], ["Si", 0.7027, 0.1174, 0.6411], ["O", 0.6939, 0.2056, 0.5209], ["O", 0.3453, 0.261, 0.7923], ["O", 0.7963, 0.0092, 0.2432], ["O", 0.9224, 0.1266, 0.4225], ["O", 0.9774, 0.0441, 0.0512], ["Hf", 0.9198, 0.8793, 0.1614], ["O", 0.6381, 0.2331, 0.3005], ["Hf", 0.8118, 0.613, 0.0604], ["Hf", 0.7715, 0.5804, 0.7282], ["O", 0.1126, 0.4994, 0.5175], ["O", 0.8532, 0.789, 0.3126], ["O", 0.9341, 0.2751, 0.9893], ["O", 0.5961, 0.0134, 0.6664], ["Hf", 0.4078, 0.2892, 0.9808], ["Hf", 0.4717, 0.1187, 0.761], ["O", 0.9308, 0.3524, 0.5169], ["O", 0.7378, 0.4411, 0.05], ["O", 0.4006, 0.7983, 0.6327], ["O", 0.297, 0.4391, 0.9433], ["Hf", 0.9514, 0.9547, 0.7103], ["O", 0.6748, 0.7553, 0.722], ["O", 0.2422, 0.9414, 0.454], ["O", 0.3222, 0.226, 0.1277], ["O", 0.0854, 0.256, 0.1782], ["O", 0.0948, 0.7082, 0.3751], ["Hf", 0.7101, 0.8144, 0.8936], ["O", 0.4055, 0.6463, 0.9093], ["Hf", 0.6809, 0.1252, 0.161], ["Hf", 0.6234, 0.4168, 0.1997], ["O", 0.294, 0.979, 0.0187], ["O", 0.9669, 0.6959, 0.1272], ["O", 0.6958, 0.5948, 0.2194], ["Hf", 0.4081, 0.0264, 0.3426], ["O", 0.9171, 0.5659, 0.358], ["O", 0.4349, 0.4499, 0.5262], ["O", 0.17, 0.1759, 0.9404], ["O", 0.8472, 0.2816, 0.2169], ["O", 0.5545, 0.8918, 0.935], ["O", 0.8164, 0.6115, 0.5521], ["O", 0.0258, 0.9425, 0.3408], ["Hf", 0.3539, 0.5803, 0.2302], ["Si", 0.5011, 0.6325, 0.0186], ["Hf", 0.741, 0.654, 0.3894], ["O", 0.8171, 0.0308, 0.6072], ["O", 0.21, 0.4638, 0.252], ["O", 0.2116, 0.6796, 0.178], ["O", 0.3365, 0.5327, 0.7209], ["O", 0.3924, 0.205, 0.3905], ["O", 0.4475, 0.409, 0.2911], ["O", 0.215, 0.0948, 0.2845], ["O", 0.6831, 0.4279, 0.3901], ["O", 0.3538, 0.8882, 0.2429], ["O", 0.6862, 0.1911, 0.765], ["Hf", 0.8164, 0.2817, 0.4033], ["Hf", 0.8542, 0.9394, 0.4243], ["Hf", 0.4432, 0.9123, 0.0719], ["Si", 0.9147, 0.1307, 0.952], ["O", 0.8441, 0.9196, 0.8408], ["O", 0.8021, 0.4203, 0.8031], ["O", 0.1728, 0.6345, 0.8574], ["O", 0.9751, 0.1151, 0.8164], ["O", 0.1052, 0.8496, 0.7647], ["O", 0.8329, 0.6577, 0.8868], ["Hf", 0.1875, 0.8348, 0.2869], ["Hf", 0.057, 0.5828, 0.2365], ["O", 0.5439, 0.3678, 0.8737], ["O", 0.9841, 0.6385, 0.705], ["Hf", 0.7149, 0.3164, 0.9124], ["O", 0.4828, 0.5062, 0.0954], ["Si", 0.2977, 0.5582, 0.8628], ["Si", 0.0753, 0.3617, 0.5412], ["O", 0.9671, 0.4668, 0.1224], ["O", 0.4756, 0.1263, 0.9338], ["O", 0.4537, 0.7258, 0.1223], ["O", 0.6064, 0.5145, 0.6909]]}, "structure_after_r2scan": {"lattice_angstrom": [[10.638, -0.061, 0.172], [-0.061, 10.813, 0.325], [0.172, 0.325, 11.568]], "sites_fractional": [["O", 0.5291, 0.9875, 0.4696], ["Hf", 0.1046, 0.0809, 0.4461], ["Hf", 0.2688, 0.2968, 0.282], ["O", 0.33, 0.6705, 0.3886], ["Hf", 0.5358, 0.3166, 0.4464], ["Hf", 0.6038, 0.8482, 0.5687], ["O", 0.5846, 0.2774, 0.0853], ["O", 0.1579, 0.2956, 0.6788], ["O", 0.7722, 0.1468, 0.9827], ["O", 0.1128, 0.0532, 0.6246], ["O", 0.166, 0.2661, 0.4472], ["O", 0.3116, 0.004, 0.7569], ["O", 0.7653, 0.8144, 0.0427], ["Si", 0.9722, 0.3262, 0.121], ["O", 0.5159, 0.2219, 0.6065], ["Si", 0.0934, 0.6892, 0.7186], ["Hf", 0.9944, 0.5613, 0.493], ["Hf", 0.1883, 0.1525, 0.7857], ["Hf", 0.163, 0.0805, 0.1178], ["Hf", 0.2503, 0.891, 0.6343], ["O", 0.5566, 0.6648, 0.491], ["O", 0.0825, 0.9178, 0.2047], ["O", 0.8176, 0.9188, 0.5704], ["O", 0.689, 0.8311, 0.4117], ["O", 0.2027, 0.7058, 0.6126], ["Hf", 0.485, 0.3751, 0.7102], ["Hf", 0.3787, 0.6172, 0.5523], ["O", 0.6216, 0.649, 0.9573], ["O", 0.5413, 0.0297, 0.1978], ["Si", 0.6716, 0.1646, 0.6444], ["O", 0.7106, 0.244, 0.5143], ["O", 0.37, 0.228, 0.8002], ["O", 0.8076, 0.0075, 0.2313], ["O", 0.9263, 0.1312, 0.4101], ["O", 0.9838, 0.0368, 0.0453], ["Hf", 0.9057, 0.8731, 0.1399], ["O", 0.6451, 0.2422, 0.3013], ["Hf", 0.8104, 0.6171, 0.0374], ["Hf", 0.7791, 0.5785, 0.7164], ["O", 0.1706, 0.4898, 0.5293], ["O", 0.8671, 0.7756, 0.2971], ["O", 0.963, 0.2763, 0.9922], ["O", 0.6107, 0.0154, 0.6782], ["Hf", 0.3791, 0.2786, 0.9779], ["Hf", 0.4854, 0.0631, 0.8096], ["O", 0.9668, 0.3646, 0.5316], ["O", 0.7352, 0.4455, 0.0466], ["O", 0.4175, 0.8006, 0.6231], ["O", 0.2676, 0.4252, 0.935], ["Hf", 0.9203, 0.9954, 0.695], ["O", 0.6737, 0.7427, 0.7127], ["O", 0.2666, 0.9451, 0.4648], ["O", 0.3282, 0.2205, 0.1411], ["O", 0.091, 0.2614, 0.1838], ["O", 0.0755, 0.6742, 0.3753], ["Hf", 0.6997, 0.8141, 0.871], ["O", 0.3753, 0.6464, 0.9162], ["Hf", 0.69, 0.143, 0.1665], ["Hf", 0.6163, 0.4244, 0.1943], ["O", 0.2746, 0.9613, 0.0458], ["O", 0.9675, 0.7021, 0.1015], ["O", 0.6937, 0.6023, 0.2044], ["Hf", 0.4202, 0.0267, 0.3482], ["O", 0.9333, 0.4839, 0.3408], ["O", 0.4331, 0.4373, 0.5379], ["O", 0.2026, 0.1752, 0.9564], ["O", 0.8495, 0.2826, 0.2064], ["O", 0.532, 0.9002, 0.9073], ["O", 0.812, 0.6061, 0.5224], ["O", 0.0363, 0.9076, 0.429], ["Hf", 0.3549, 0.5996, 0.2353], ["Si", 0.4829, 0.6348, 0.0104], ["Hf", 0.7135, 0.6483, 0.3787], ["O", 0.8209, 0.1416, 0.6702], ["O", 0.2093, 0.4733, 0.2406], ["O", 0.2072, 0.7015, 0.1896], ["O", 0.3556, 0.5236, 0.728], ["O", 0.4012, 0.2057, 0.3848], ["O", 0.4411, 0.4229, 0.2982], ["O", 0.2126, 0.0954, 0.2978], ["O", 0.6817, 0.4438, 0.3756], ["O", 0.355, 0.8903, 0.2527], ["O", 0.6271, 0.2168, 0.7782], ["Hf", 0.8399, 0.3093, 0.3908], ["Hf", 0.8508, 0.9321, 0.396], ["Hf", 0.4443, 0.9304, 0.0777], ["Si", 0.9257, 0.1385, 0.9532], ["O", 0.8316, 0.9353, 0.8335], ["O", 0.8067, 0.426, 0.8184], ["O", 0.1539, 0.6187, 0.8291], ["O", 0.9979, 0.1179, 0.8295], ["O", 0.0734, 0.8378, 0.7283], ["O", 0.8353, 0.6658, 0.8682], ["Hf", 0.1872, 0.8262, 0.3251], ["Hf", 0.0529, 0.587, 0.2189], ["O", 0.5195, 0.3889, 0.8885], ["O", 0.9776, 0.6131, 0.6686], ["Hf", 0.694, 0.3258, 0.9187], ["O", 0.4661, 0.5108, 0.0986], ["Si", 0.2862, 0.5484, 0.8535], ["Si", 0.1201, 0.3495, 0.5543], ["O", 0.9749, 0.475, 0.1032], ["O", 0.4737, 0.1064, 0.9741], ["O", 0.452, 0.7361, 0.1077], ["O", 0.63, 0.48, 0.6745]]}, "notes_on_the_results": {"known_limit": "Against 12 measured cases on GaN and SiC, ten of this method's conduction edges were within about 0.8 eV, as often high as low. MgO's was about 3 eV too low, and that of an oxide of Al and Ti 1.5 eV too high. So a change in the barrier for electrons between insulators was no better than predicting none. "}, "run_times": ["r²SCAN and HSE06 on the channel's crystal in our DFT code (4 atoms): 11 s on 16 vCPUs (Intel Xeon).", "melt, quench and vibrations of the glass with PET-MAD, 6 runs (105 atoms): 2,193 to 2,435 s each on 4 vCPUs (AMD EPYC).", "r²SCAN relaxation of the glass in our DFT code, 6 runs (105 atoms): 224 to 977 s each on 16 vCPUs (AMD EPYC, Intel Xeon).", "levels of the glass in our DFT code, once with HSE06 and twice with dielectric-dependent PBE0, 6 runs (105 atoms): 405 to 776 s each on 16 vCPUs (AMD EPYC, Intel Xeon).", "melt and quench of the insulator on the channel with PET-MAD, 10 runs (282 atoms): 872 to 2,160 s each on 16 vCPUs (AMD EPYC, Intel Xeon).", "r²SCAN relaxation of the stack in our DFT code, 10 runs (372 atoms): 376 to 1,390 s each on 16 vCPUs (AMD EPYC, Intel Xeon)."]}